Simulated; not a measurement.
{"formula": "BaTiO3", "space_group": "C222_1", "property": "point defect", "of": {"defect": "interstitial H"}, "method": {"name": "HSE06 supercell at one k-point, with the atoms held where r²SCAN left them after a search in PBEsol, and corrected for its size", "program": "VASP 6.6.1, with our DFT code for the band gap and the permittivities, and pydefect 0.10.1 for the correction"}, "notes": ["Only its likeliest places were calculated, so a lower one may have been missed. Only the nearest neighbours are listed, so longer bonds may be left out.", "In such a compound of Ti, HSE06's gap may be too wide as well as too narrow, and the levels' depths err with it.", "The remaining notes are on the crystal's structure and ground state.", "The crystal lies 6 meV per atom above another structure of this formula, a measured one (COD 9016624) in space group R3m.", "A real form can lie above another if it is made at high pressure or temperature. DFT can also misrank two forms, as r²SCAN puts rutile above anatase, and hcp Co above bcc.", "The gap in r²SCAN is typically 20 to 30% too narrow, by our tests."], "values": {"host_band_gap_eV": 3.6, "stable_charges": [1, 0], "further_charges_may_be_stable": true, "transition_levels": [{"charges": "+1/0", "above_valence_band_eV": 3.51, "below_conduction_band_eV": 0.09}]}, "structure": {"cell": {"a": 5.764, "b": 9.914, "c": 13.987}, "sites": [["Ba", "4b", 0, 0.0009, 0.25], ["Ba", "8c", 0.0146, 0.3343, 0.0966], ["Ti", "4a", 0.0271, 0, 0], ["Ti", "8c", 0.0237, 0.3314, 0.8461], ["O", "4b", 0, 0.5208, 0.25], ["O", "8c", 0.0004, 0.1644, 0.9196], ["O", "8c", 0.2244, 0.2557, 0.7532], ["O", "8c", 0.2473, 0.0822, 0.0806], ["O", "8c", 0.2489, 0.0844, 0.4191]], "relaxed_in": "r²SCAN", "starting_structure": "a calculated one from the Materials Project"}, "ground_state": {"method": "r²SCAN", "program": "our DFT code", "energy_above_hull_meV_per_atom": 6, "magnetic_order": "none"}, "notes_on_the_results": {"notes": ["Charges from +1 to −1 were calculated, in a supercell of 90 atoms whose images lie 9.9 Å apart. There, at one mean-value k-point, away from Γ, VASP relaxed eleven defect structures with PBEsol, and then, with r²SCAN, the best at each charge that the defect held. A relaxation stops, often at its first step in the second functional, once it is predicted to gain under 4 meV more in the first or 8 meV in the second, and that gain is counted. One that runs out of steps may have up to 50 meV left. The size correction (after Kumagai and Oba) uses a static permittivity taken as 29 to over 200 by axis. In our DFT code's perturbation theory with r²SCAN a polar vibration is too near zero in frequency to fix the permittivity, and that vibration is taken as real and very soft.", "VASP then ran HSE06 on two of the defect's structures and on the perfect cell, with the atoms held. Those are the states that were stable in r²SCAN or might become so, and the hybrid hasn't tested any other charge. The valence-band top is the perfect cell's highest level, moved by r²SCAN's step from its k-point to the true top, and the gap of 3.6 eV is HSE06's by our DFT code.", "As the Fermi level rises through the gap, the defect's charge goes from +1 to 0. (+1/0) lies 3.51 eV above the valence-band top and 0.09 eV below the conduction-band bottom. No negative state was found to be stable in the gap (but no starting structure put a second electron into the first one's distortion).", "Counting from the valence-band top, the study from r²SCAN's energies, in the same gap, has (+1/0) at 3.51 eV. That study's energy at a charge of 0 isn't plain r²SCAN's, whose self-interaction tends to spread a carrier. The trapped electron's energy is taken from its orbital, as calculated in the same structure without that carrier.", "At a charge of +1, it has 1 O at 0.99 Å. At a charge of 0, with one unpaired electron and 72% of the atoms' spin on two Ti, it has 1 O at 0.98 Å."], "on_the_method": {"known_error": "This sort of defect wasn't checked systematically, but donors' levels deeper than 0.1 eV were 0.3 eV from measured ones on average, and anion vacancies' 0.5 eV."}}, "run_times": {"this_property": ["Our DFT code, r²SCAN single point (30 atoms, 24 k-points): 22 s on 4 vCPUs (AMD EPYC).", "Our DFT code, HSE06 single point (30 atoms, 32 k-points): 3.1 min on 16 vCPUs (AMD EPYC).", "Our DFT code, r²SCAN single point with band energies (30 atoms, 75 k-points, bands at 4 k-points): 14 s on 16 vCPUs (AMD EPYC).", "Our DFT code, r²SCAN DFPT Γ-point phonons, permittivity and Born charges with their ground state (30 atoms, 48 k-points, further k-points of its own for the field's response): 2.5 min on 16 vCPUs (AMD EPYC).", "Our DFT code, r²SCAN DFPT Γ-point phonons with their ground state (30 atoms, 192 k-points): 8.7 min on 16 vCPUs (AMD EPYC).", "pydefect, finite-size charge corrections, 18 runs: 2 to 5 s each on 4 vCPUs (Intel Xeon), summing to 57 s.", "Its runs, timed or not, include those on the perfect crystal, and the semilocal search for the defect's structures."]}}